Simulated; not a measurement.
{"formula": "Pd3Pt3Al2", "space_group": "Pmmm", "property": "Bader charges", "method": {"name": "r²SCAN, with Bader's analysis of the density", "program": "our DFT code", "known_error": "In our tests on over 100 crystals, our DFT code's and VASP's mean charges of an element differed by 0.01 e in the median, and by about 0.3 e at most, in perchlorates, where our DFT code's match a calculation with all the electrons."}, "notes": ["Sites are numbered by element in the order of the structure's list, and are given only where an element's atoms differ by 0.05 e or more.", "A Bader charge is not an oxidation state: in a salt it's usually smaller, and in an alloy it also counts how the atoms share the space.", "Our own script averages the atoms' charges, and gives any maximum of the density on a bond between two like atoms of a non-metal or metalloid to those atoms.", "Electrons between the atoms, as in an electride, count as an atom's unless the density has a maximum there.", "The values leave out spin–orbit coupling."], "structure": {"cell": {"a": 3.884, "b": 3.91, "c": 7.692}, "sites": [["Pd", "1a", 0, 0, 0], ["Pd", "2s", 0.5, 0, 0.249], ["Pt", "1c", 0, 0, 0.5], ["Pt", "1f", 0.5, 0.5, 0], ["Pt", "1h", 0.5, 0.5, 0.5], ["Al", "2r", 0, 0.5, 0.2508]], "relaxed_in": "r²SCAN", "starting_structure": "a calculated one from the Alexandria database"}, "values": {"mean_charges_e": {"Pd": -0.39, "Pt": -0.94, "Al": 2.0}, "charges_of_unlike_sites_e": {"Pd1": -0.45, "Pd2": -0.37, "Pt1": -0.88, "Pt2": -1.05, "Pt3": -0.89}, "mean_basin_volumes_Å3": {"Pd": 15.8, "Pt": 19.1, "Al": 6.0}}, "ground_state": {"method": "r²SCAN", "program": "our DFT code", "energy_above_hull_meV_per_atom": 38, "magnetic_order": "none"}, "run_times": {"this_property": ["Our DFT code, r²SCAN single point with Bader charges (8 atoms, 800 k-points): 33 s on 4 vCPUs (AMD EPYC)."]}}